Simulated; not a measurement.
{"formula": "AuSn", "space_group": "P6_3/mmc", "property": "relaxed structure and ground state", "method": {"name": "MS2", "program": "VASP 6.6.1", "in_general": "The crystal is relaxed with density functional theory in VASP, a plane-wave PAW code, using MS2, a meta-GGA functional, with spin. DFT starts from a learned potential's guess (PET-MAD or PET-OMat) where that lies near the starting structure, and from the starting structure too where the guess goes far. A few collinear magnetic orders are tried wherever a moment survives, and the relaxation keeps the starting symmetry unless such an order lowers it. All this is at 0 K, for perfectly ordered crystals, without zero-point energy, spin–orbit coupling, a Hubbard U or long-range dispersion forces. VASP gives the energies, forces and stresses, and our own optimiser moves the atoms and the cell, with the stress corrected for the finite cutoff. In our tests, runs on one structure settled in states up to 0.17 eV per atom apart, and volumes were up to 8% too small."}, "structure": {"cell": {"a": 4.319, "c": 5.532}, "sites": [["Au", "2a", 0, 0, 0], ["Sn", "2c", "1/3", "2/3", 0.25]], "relaxed_in": "MS2", "starting_structure": "a measured one from the Crystallography Open Database", "before_relaxation": {"space_group": "P6_3/mmc", "cell": {"a": 4.323, "c": 5.523}, "sites": [["Au", "2a", 0, 0, 0], ["Sn", "2c", "1/3", "2/3", 0.25]]}}, "values": {"volume_Å3_per_atom": 22.34, "density_g_per_cm3": 11.73, "formation_energy_eV_per_atom": -0.197, "band_gap_eV": 0.0, "magnetic_order": "none"}, "measured": ["Measured at an unlisted temperature: a = 4.323 Å and c = 5.523 Å (Zeitschrift für Physikalische Chemie, Abteilung B: Chemie der Elementarprozesse, Aufbau der Materie 14, 91, 1931; COD 1510301). Cells that old were often given in kX units, and so may be 0.2% too short. The relaxed volume is the same."], "notes_on_the_results": {"notes": ["Relaxed AuSn: space group P6_3/mmc, 4 atoms in the primitive cell, 22.34 Å³ per atom, 11.73 g/cm³", "Neighbours: Au has 2 Au at 2.77 Å and 6 Sn at 2.85 Å. Sn has 6 Au at 2.85 Å. The shortest Sn–Sn distance is 3.72 Å.", "Formation energy: −0.197 eV per atom, from fcc Au (space group Fm-3m) and white Sn (space group I4_1/amd; MS2 puts this form 43 meV per atom lower than grey Sn).", "Magnetism: no moments. No lower state came from starting with parallel spins.", "Band gap (MS2): none, so it is a metal. The density of states at the Fermi level, averaged over about 0.1 eV, is 0.33 per eV per atom."]}, "run_times": {"this_calculation": ["VASP, MS2 single point, 3 runs (4 atoms, light settings): from 59 s (384 k-points) to 2.4 min (384 k-points, spin-polarised) on 4 vCPUs (Intel Xeon), summing to 4.5 min.", "The learned potential PET-OMat, finite-difference Hessian to precondition DFT's relaxation, 2 runs (4 atoms): 9 to 11 s each on 4 vCPUs (Intel Xeon).", "VASP, MS2 relaxation (4 atoms, 294 k-points, 4 steps): 6.4 min on 4 vCPUs (Intel Xeon).", "VASP, MS2 relaxation (4 atoms, 1,440 k-points, 3 steps): 4.2 min on 16 vCPUs (AMD EPYC).", "VASP, MS2 single point with band energies (4 atoms, 567 k-points, bands at 114 k-points): 4.6 min on 4 vCPUs (AMD EPYC).", "Together these used 2.2 vCPU-hours."]}}